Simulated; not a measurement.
{"step": "Si• + HF → Si–F + H", "site": "a dangling bond on Si, backed by two Si and one Ge (a model of the Pb1 centre)", "place": "1.0 Å into the Si₀.₅Ge₀.₅ from interface 1, strained Si₀.₅Ge₀.₅(001) under SiO₂", "stack": "SiO₂ on strained Si₀.₅Ge₀.₅(001)", "series": ["a molecule that passivates one dangling bond and frees an H atom (at H109, a dangling bond on Si, backed by two Si and one Ge (a model of the Pb1 centre)) in a stack of SiO₂ on strained Si₀.₅Ge₀.₅(001), by the molecule", "the step X• + HF → X–F + H (X is the site's own atom), at the dangling bonds in a stack of SiO₂ on strained Si₀.₅Ge₀.₅(001)", "X• + HF → X–F + H (X is the site's own atom), at the dangling bond that H109 leaves in a stack of SiO₂ on Si(001) (model 3), and in stacks of the same bonding, by the channel's share of Ge"], "model": "The clean cell has 208 atoms and is 10.9 × 10.9 Å in the plane. It repeats 18 Å of Si₀.₅Ge₀.₅ and 12 Å of amorphous SiO₂, with no vacuum. In the plane the Si₀.₅Ge₀.₅ has r²SCAN's lattice constant of Si (a = 5.444 Å). The alloy is ordered, but its atoms that bond to the film's anions are all Si, and so are those that bear H. Its band edges are those of a 16-atom cell, which in r²SCAN lay within 0.06 eV (about 10% of the gap) of the mean of six random 64-atom ones. The film is one small, fully bonded network of about 2.2 g/cm³, which stands in for the glass. The channel's atoms with one, two and three bonds to O number 2, 5 and 2 at interface 1, and 2, 5 and 0 at interface 2. The cell has the bonds of a model of SiO₂ on Si(001). That is one of 48 networks that were annealed by switching bonds under a model of springs, with six H atoms on chosen sorts of site. The learned potential PET-MAD relaxed the lowest, and r²SCAN chose among eight for a low energy, a clean gap, a small field in the channel and a usual density. The cell was aged until 47 anneals and pushes with PET-MAD proposed nothing that r²SCAN put 0.01 eV lower. r²SCAN then relaxed its atoms and its period. A real interface has many local structures, and this is only one. The disorder of so small a cell leaves a built-in field of about 0.5 V/nm in the film, in HSE06, which shifts its levels with depth.", "method": "Plane-wave PAW DFT in our DFT code, with waves that fade out about a cutoff of 510 eV and end at 561, the one k-point (¼, ¼, ¼) and 0.01 eV of Gaussian smearing. A model of springs sketched routes for this step, with its possible partners and the sides from which they meet. A learned potential followed those, and proposed 4 routes. The meta-GGA r²SCAN took a single point at each one's top, and relaxed the ends of each, with all atoms free in a fixed lattice. It ran a climbing-image nudged elastic band of five inner images on 3 of them, and the one with about the lowest top is given, with a preference for the named bonds and for low ends. The screened hybrid HSE06 then relaxed that route's ends and band again. The values in the double range-separated hybrid HISS and the long-range corrected hybrid LC-ωPBE are single points on HSE06's structures. The values in r²SCAN+rVV10 and the GGA RPBE are single points on r²SCAN's structures. The periodic images of each stage's fitted dipole are removed by this study's own model of layered dielectrics. Every functional's start, top and end were solved with a search for lower electronic states. This is one step at one site of one model, and another mechanism can be lower. The energies have no vibrations, tunnelling or temperature.", "known_errors": "Against 10 measured activation energies of H₂'s reaction with dangling bonds and of the H's loss, with zero-point terms, HSE06 was 0.35 eV off on average (16% of their size). That missed our marks, but beat predicting no change between like cases. The others' mean misses were: HISS 0.36 eV (17%), r²SCAN 0.39 eV (18%). At the Si and Ge of a channel, its barriers counted from H₂ in the gas were on average 0.33 eV too low (21%), and its energies to free an H atom 0.48 eV too high (18%). Some of the measured barriers count from H₂ dissolved in the oxide, which could move that first error by 0.1 eV (6%) either way. Those are all in Si, SiGe, SiC or SiO₂, and no other material's, passivant's or step's energy was checked. In 162 cases drawn at random, a wider search from another seed found a top over 0.1 eV lower in r²SCAN for 11, by up to 1.05 eV (65% of its barrier). In 124 cases, VASP's r²SCAN barrier on the same structures differed by 0.01 eV on average (0.9%). A site alone was relaxed once from the clean stack's structure, with no search for lower forms. ", "notes": ["In HSE06 and r²SCAN the H that is given off ends bonded to Si99, and not as a free atom."], "conventions": "The reaction energy is the end's less the start's. Each is this route's own local minimum, with the reactants or the products side by side, and their lowest form can lie well under it. Atoms keep their numbers in the clean stack, but for added ones and the site's own H, which follow those, and z runs across the layers. Each near atom is given in one periodic image, so a bond may cross the cell's edge. An IAO charge is an atom's charge in our DFT code's intrinsic atomic orbitals.", "bonds_in_HSE06": {"broken": ["Ge91–Si99", "F209–H210"], "formed": ["Si99–H210", "Si102–F209"]}, "barrier_eV": {"HSE06": 1.85, "HISS": 2.01, "LC-ωPBE": 1.96, "r²SCAN": 1.75, "r²SCAN+rVV10": 1.73, "RPBE": 1.8}, "reverse_barrier_eV": {"HSE06": 1.57, "HISS": 1.7, "LC-ωPBE": 1.63, "r²SCAN": 1.56, "r²SCAN+rVV10": 1.54, "RPBE": 1.45}, "reaction_energy_eV": {"HSE06": 0.29, "HISS": 0.31, "LC-ωPBE": 0.33, "r²SCAN": 0.19, "r²SCAN+rVV10": 0.18, "RPBE": 0.35}, "eV over the neutral dangling bond alone and HF in the gas": {"start": {"HSE06": -0.11, "HISS": -0.14, "LC-ωPBE": -0.08, "r²SCAN": -0.25, "r²SCAN+rVV10": -0.39, "RPBE": 0.12}, "top": {"HSE06": 1.75, "HISS": 1.87, "LC-ωPBE": 1.88, "r²SCAN": 1.49, "r²SCAN+rVV10": 1.34, "RPBE": 1.92}, "end": {"HSE06": 0.18, "HISS": 0.17, "LC-ωPBE": 0.25, "r²SCAN": -0.07, "r²SCAN+rVV10": -0.21, "RPBE": 0.47}}, "eV over the neutral passivated site alone and a free H atom": {"start": {"HSE06": -0.71, "HISS": -0.63, "LC-ωPBE": -0.55, "r²SCAN": -0.76, "r²SCAN+rVV10": -0.82, "RPBE": -0.77}, "top": {"HSE06": 1.15, "HISS": 1.38, "LC-ωPBE": 1.41, "r²SCAN": 0.99, "r²SCAN+rVV10": 0.91, "RPBE": 1.03}, "end": {"HSE06": -0.42, "HISS": -0.32, "LC-ωPBE": -0.22, "r²SCAN": -0.57, "r²SCAN+rVV10": -0.63, "RPBE": -0.42}}, "reaction_energy_between_the_separated_parts_eV": {"HSE06": 0.6, "HISS": 0.49, "LC-ωPBE": 0.47, "r²SCAN": 0.5, "r²SCAN+rVV10": 0.43, "RPBE": 0.89}, "agreement_of_the_functionals": {"spread_of_the_barrier": "0.28 eV, or 15% of HSE06's barrier", "all_give_the_reaction_energy_one_sign": true}, "paths": {"HSE06": {"distance_along_it_angstrom": [0.0, 1.2, 2.85, 4.8, 5.97, 7.19, 8.78], "uncorrected_energy_eV": [0.0, 0.09, 0.31, 1.85, 0.42, 0.49, 0.29], "lengths_angstrom": {"Ge91–Si99": [2.38, 2.38, 2.38, 2.37, 2.37, 2.39, 2.9], "Si99–H210": [5.82, 5.32, 4.65, 3.84, 3.39, 2.5, 1.5], "Si102–F209": [4.88, 3.95, 2.77, 1.85, 1.6, 1.61, 1.61], "F209–H210": [0.93, 0.94, 0.94, 1.11, 2.16, 2.31, 2.88]}}, "r²SCAN": {"distance_along_it_angstrom": [0.0, 1.44, 2.94, 4.36, 5.6, 6.85, 8.37], "uncorrected_energy_eV": [0.0, 0.16, 0.49, 1.75, 0.26, 0.33, 0.19], "lengths_angstrom": {"Ge91–Si99": [2.38, 2.38, 2.38, 2.37, 2.37, 2.4, 2.85], "Si99–H210": [5.68, 5.11, 4.26, 3.84, 3.38, 2.48, 1.5], "Si102–F209": [4.64, 3.51, 2.69, 1.88, 1.61, 1.61, 1.62], "F209–H210": [0.94, 0.94, 0.93, 1.11, 2.19, 2.31, 2.83]}}}, "hydrogen's_vibrations_in_r²SCAN": {"moving_atoms_with_all_others_held": ["H210"], "harmonic_modes_per_cm": {"start": [503, 650, 3616], "top": ["954i", 541, 990], "end": [704, 893, 1995]}, "zero_point_energy_to_add_eV": {"barrier": {"H": -0.201, "D": -0.142}, "reverse_barrier": {"H": -0.128, "D": -0.09}, "reaction_energy": {"H": -0.073, "D": -0.052}}}, "rates": {"about": "Estimates as (kT/h) exp(−barrier/kT), with any zero-point term above, and with no entropy or tunnelling. They are for atoms that already lie as at that end, so the supply of a reactant isn't in them. A barrier under 0.15 eV has none, nor has a path with no top between its ends, or an end that is held or that lies over a dip. The isotope ratio is from the harmonic partition functions of the modes above. An error of 0.1 eV is a factor of 18 at 125 °C, and of 6 at 400 °C.", "forward at 125 °C": {"log10_per_second": {"HSE06": -8.0, "HISS": -10.0, "LC-ωPBE": -9.3, "r²SCAN": -6.7, "r²SCAN+rVV10": -6.4, "RPBE": -7.3}, "spread_in_decades": 3.6, "rate_over_that_with_D_for_every_moving_H": 5.9}, "forward at 400 °C": {"log10_per_second": {"HSE06": 0.8, "HISS": -0.4, "LC-ωPBE": 0.0, "r²SCAN": 1.5, "r²SCAN+rVV10": 1.7, "RPBE": 1.2}, "spread_in_decades": 2.1, "rate_over_that_with_D_for_every_moving_H": 2.9}, "reverse at 125 °C": {"log10_per_second": {"HSE06": -5.3, "HISS": -7.0, "LC-ωPBE": -6.1, "r²SCAN": -5.2, "r²SCAN+rVV10": -5.0, "RPBE": -3.8}, "spread_in_decades": 3.2, "rate_over_that_with_D_for_every_moving_H": 2.9}, "reverse at 400 °C": {"log10_per_second": {"HSE06": 2.4, "HISS": 1.4, "LC-ωPBE": 1.9, "r²SCAN": 2.4, "r²SCAN+rVV10": 2.6, "RPBE": 3.2}, "spread_in_decades": 1.8, "rate_over_that_with_D_for_every_moving_H": 1.9}}, "electrons_in_HSE06": {"gap of Si₀.₅Ge₀.₅, eV": 0.74, "start": {"iao_charges": {"F209": -0.52, "H210": 0.47, "Si102": -0.09}, "hirshfeld_spins": {"Si102": 0.57}, "localised orbitals over the valence edge of Si₀.₅Ge₀.₅": [{"eV": -0.7, "spin": "up", "filling": 1.0, "largest_shares": {"Si102": 0.23, "Si81": 0.05, "Ge91": 0.05, "Ge86": 0.04}}, {"eV": 0.89, "spin": "down", "filling": 0.0, "largest_shares": {"Si102": 0.4}}]}, "top": {"iao_charges": {"F209": -0.43, "H210": 0.28, "Si102": 0.25}, "hirshfeld_spins": {"Si102": 0.2, "H210": 0.18, "Si97": 0.13, "F209": 0.13}, "localised orbitals over the valence edge of Si₀.₅Ge₀.₅": [{"eV": 0.22, "spin": "up", "filling": 1.0, "largest_shares": {"H210": 0.27, "Si102": 0.17, "F209": 0.1, "Si97": 0.07}}]}, "end": {"iao_charges": {"F209": -0.54, "H210": -0.15, "Si102": 0.53}, "hirshfeld_spins": {"Ge91": 0.38, "Ge88": 0.1, "Si99": 0.09, "H210": 0.06}, "localised orbitals over the valence edge of Si₀.₅Ge₀.₅": [{"eV": 0.8, "spin": "down", "filling": 0.0, "largest_shares": {"Ge91": 0.26, "Ge88": 0.09, "H210": 0.09, "Si80": 0.05}}]}}, "ends_in_HSE06": {"start": [{"atom": "F209", "bonds_angstrom": {"H210": 0.932}}, {"atom": "H210", "bonds_angstrom": {"F209": 0.932}}, {"atom": "Si102", "bonds_angstrom": {"Si94": 2.312, "Si97": 2.33, "Ge91": 2.354}, "bond_angles_degrees": [107.0, 109.3, 113.1]}], "end": [{"atom": "F209", "bonds_angstrom": {"Si102": 1.612}}, {"atom": "H210", "bonds_angstrom": {"Si99": 1.498}}, {"atom": "Si102", "bonds_angstrom": {"F209": 1.612, "Si94": 2.324, "Si97": 2.335, "Ge91": 2.374}, "bond_angles_degrees": [93.0, 108.2, 110.3, 112.2, 115.0, 117.8]}]}, "near_atoms_in_HSE06_angstrom": {"start": {"H210": [-0.72, 0.07, 2.76], "F209": [-1.38, 0.66, 3.05], "Si102": [-0.87, 0.05, -1.76], "Si97": [0.75, -1.54, -1.22], "O197": [0.35, -2.31, 0.14], "O177": [0.63, -0.98, 2.33], "O108": [2.23, -0.89, -1.27], "Si138": [0.05, -2.36, 1.71], "O191": [-1.26, 2.78, 0.51], "Ge91": [0.23, 1.79, -2.89], "O173": [-1.54, -2.43, 2.06], "O152": [-3.26, 0.81, 0.4], "Si124": [1.86, -0.28, 3.14], "O166": [1.64, 1.33, 2.98], "O190": [1.12, 3.59, -0.27], "O107": [1.02, -2.7, -2.32], "O208": [3.09, 2.02, -1.08], "Si99": [1.84, 2.97, -1.59], "Si125": [-2.84, 2.37, 0.68], "Si94": [-2.53, -0.95, -3.02], "Si90": [2.99, -0.6, -2.75], "Si81": [1.58, 0.47, -4.32], "Si98": [4.24, 0.99, -1.63], "O201": [-3.2, 2.7, 2.23], "O114": [1.67, -0.83, 4.64], "Ge86": [-1.28, -2.37, -4.47], "O193": [-3.97, 0.96, 4.18], "Si137": [-3.86, 2.5, 3.7]}, "top, those over 0.1 Å from the start": {"H210": [0.0, 0.0, 0.0], "F209": [-1.07, 0.25, -0.15], "Si102": [-0.69, -0.11, -1.93], "Si97": [0.91, -1.63, -1.2], "O197": [0.37, -2.47, 0.1], "O177": [0.68, -1.02, 2.21], "O108": [2.42, -1.03, -1.27], "O152": [-3.41, 0.91, 0.45], "O107": [1.16, -2.8, -2.31], "O201": [-3.13, 2.72, 2.3], "O114": [1.49, -0.79, 4.62]}, "end, those over 0.1 Å from the start": {"H210": [1.37, 1.49, -1.45], "F209": [-1.01, 0.33, -0.31], "Si102": [-0.77, -0.08, -1.85], "Si97": [0.86, -1.66, -1.31], "O197": [0.32, -2.36, 0.05], "O177": [0.74, -0.95, 2.16], "O108": [2.32, -0.96, -1.26], "Ge91": [0.02, 1.79, -3.08], "O152": [-3.33, 0.88, 0.45], "Si124": [1.83, -0.21, 3.07], "O166": [1.65, 1.42, 2.92], "O190": [1.22, 3.56, -0.13], "O107": [1.18, -2.83, -2.38], "O208": [3.52, 2.21, -0.83], "Si99": [2.06, 2.81, -1.29], "Si90": [3.02, -0.5, -2.72], "Si98": [4.38, 1.01, -1.56], "O201": [-3.11, 2.69, 2.29], "O114": [1.54, -0.73, 4.57], "O193": [-3.87, 0.95, 4.21]}}, "other_routes_in_r²SCAN": ["Its top lies 0.20 eV under the given one's, and in it Si94–Si102 also breaks.", "Its top lies 0.05 eV over the given one's."], "run_times": ["r²SCAN relaxation in our DFT code (208 atoms): 57 s on 16 vCPUs (AMD EPYC).", "r²SCAN single point with a search for lower states in our DFT code, 6 runs (207 to 209 atoms): 113 to 477 s each on 16 vCPUs (AMD EPYC, Intel Xeon).", "sketches of the reaction's routes from a model of springs: 4 s on 2 vCPUs (AMD EPYC).", "searches for saddles and their ends with a learned potential, and not DFT (209 atoms): 62 s on one shared H100.", "r²SCAN single point in our DFT code, 4 runs (209 atoms): 140 to 161 s each on 16 vCPUs (AMD EPYC 9755, Intel Xeon).", "r²SCAN relaxation of a reaction's end in our DFT code, 10 runs (207 to 209 atoms): 117 to 566 s each on 16 vCPUs (AMD EPYC, Intel Xeon).", "r²SCAN elastic band in our DFT code, 3 runs (209 atoms): 1,989 to 2,078 s each on 32 vCPUs (AMD EPYC, AMD EPYC 9755, Intel Xeon).", "HSE06 relaxation in our DFT code (208 atoms): 292 s on 16 vCPUs (AMD EPYC).", "HSE06 single point with a search for lower states in our DFT code, 2 runs (207 to 208 atoms): 31 to 32 s each on one H200.", "HSE06 relaxation of a reaction's end in our DFT code, 3 runs (208 to 209 atoms): 18 to 31 s each on one H100.", "HSE06 elastic band in our DFT code (209 atoms): 8,857 s on 32 vCPUs (AMD EPYC).", "HSE06 single point with a search for lower states in our DFT code, 4 runs (208 to 209 atoms): 33 to 54 s each on one H100.", "HSE06 relaxation of a reaction's end in our DFT code (207 atoms): 21 s on one H200.", "HISS single point with a search for lower states in our DFT code, 5 runs (208 to 209 atoms): 48 to 71 s each on one H100.", "HISS single point with a search for lower states in our DFT code (207 atoms): 46 s on one H200.", "RPBE single point with a search for lower states in our DFT code, 6 runs (207 to 209 atoms): 84 to 416 s each on 16 vCPUs (AMD EPYC, Intel Xeon).", "r²SCAN+rVV10 single point with a search for lower states in our DFT code, 6 runs (207 to 209 atoms): 103 to 401 s each on 16 vCPUs (AMD EPYC, AMD EPYC 9755, Intel Xeon).", "LC-ωPBE single point with a search for lower states in our DFT code, 4 runs (208 to 209 atoms): 66 to 137 s each on one H100.", "LC-ωPBE single point with a search for lower states in our DFT code, 2 runs (207 to 208 atoms): 62 to 73 s each on one H200.", "r²SCAN displacements of hydrogen in our DFT code, 3 runs (209 atoms): 253 to 377 s each on 16 vCPUs (AMD EPYC)."]}